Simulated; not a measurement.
{"formula": "SrGeO3", "space_group": "Pm-3m", "property": "the elastic constants, and the bulk, shear and Young's moduli", "method": {"name": "small strains, starting from the crystal as relaxed in PBEsol", "program": "our DFT code", "run_in": "PBEsol", "as_run": ["Our DFT code strained the relaxed crystal, in PBEsol."], "in_general": "The cell is strained slightly along each independent direction, its atoms are relaxed, and the elastic constants are read from the stresses, in the ground state's own method and magnetic order. The moduli are Hill's means for a dense polycrystal at 0 K. They say how a perfect crystal gives at first, and nothing of when it yields or breaks. Our DFT code, VASP or ABINIT gives the forces and stresses, and our own scripts fit the constants to them. Outside our DFT code they also relax the atoms, and they correct VASP's stress for its cutoff."}, "notes": ["Our DFT code strained the relaxed crystal, in PBEsol."], "structure": {"cell": {"a": 3.803}, "sites": [["Sr", "1a", 0, 0, 0], ["Ge", "1b", 0.5, 0.5, 0.5], ["O", "3c", 0, 0.5, 0.5]], "relaxed_in": "PBEsol", "starting_structure": "a measured one from the Crystallography Open Database"}, "values": {"bulk_modulus_in_GPa": 180, "shear_modulus_in_GPa": 128, "Young's_modulus_in_GPa": 311}, "notes_on_the_results": {"notes": ["Elastic constants in GPa (atoms relaxed under strains of about 1%): C₁₁ = 317, C₁₂ = 112, C₄₄ = 148.", "A polycrystal, by Hill's mean: bulk modulus 180 GPa, shear modulus 128 GPa, Young's modulus 311 GPa, Poisson's ratio 0.21."]}, "run_times": {"this_calculation": ["Our DFT code, PBEsol relaxation in a fixed cell for the elastic constants, 2 runs (5 atoms, 18×18×18 k-mesh, 1 step): 4 to 5 s each on 16 vCPUs (AMD EPYC)."]}}